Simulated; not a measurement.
{"formula": "CsSnVBr6", "space_group": "P312", "property": "orbital make-up of the electronic states", "method": {"name": "r²SCAN+U+rVV10 (U = 1 eV on V), with Löwdin's projections of the states", "program": "our DFT code", "known_error": "In our tests on eleven compounds of Cr to Ni, VASP's U, which acts on other orbitals than our DFT code's, gave the d states 1 to 9 points more of the valence edge, in one made the lowest empty state another band's, and moved the d states' centre up by up to 0.4 eV and the anion's p down by up to 0.6 in the five where those were compared, while another choice of orbitals often changes a share by 10 to 60% of itself."}, "notes": ["Our DFT code projects the states on free atoms' orbitals, made orthogonal by Löwdin's method, and our own script averages over energy, so counts and shares are approximate.", "A shell's centre is the mean energy of the middle 80% of its filled states, over all its element's atoms, and its marks are the means around their 10% and 90% points. Its count includes its share of the bonds, so a formally empty shell has one too.", "Energies are from the valence-band top, and states are counted down to −17 eV. A shell may have gaps between its marks, so its centre is a mean and needn't be a level. Weight in a distant band can pull a mark far out, and the centre too.", "The U lowers the filled states of the shell that it acts on and raises the empty ones, so these figures depend on its size.", "The shares of the highest filled and the lowest empty state are means over any states that are degenerate with them. Those within 0.3 eV can differ, since a flatter band nearby can outweigh that state.", "The rest of the states lies in shells that aren't named, such as most elements' outer s, or in no orbital, as between the atoms. Most metals' empty p shells aren't projected on, so their neighbours' counts and shares take in part of that weight.", "The empty d shell of Cs isn't projected on, so the other atoms' shares take in part of that weight.", "These states are calculated without spin–orbit coupling, which would split Br 4p, Cs 5p and Sn 5p.", "The remaining notes are on the crystal's structure and ground state.", "In our tests on five chlorides and bromides, the gap in r²SCAN with a U was up to 1.5 eV too narrow.", "r²SCAN+U+rVV10 can choose the wrong magnetic order, or give one to a crystal that really has none."], "caution": "The crystal's structure or ground state is in some doubt; see the notes after the results.", "values": {"filled_shells": {"Cs 5p": {"electrons_per_atom": 6.0, "centre_eV": -8.02, "lower_mark_eV": -8.0, "upper_mark_eV": -7.9}, "Sn 5s": {"electrons_per_atom": 1.7, "centre_eV": -5.71, "lower_mark_eV": -9.6, "upper_mark_eV": 0.0}, "Sn 5p": {"electrons_per_atom": 1.6, "centre_eV": null, "lower_mark_eV": null, "upper_mark_eV": -2.8}, "V 3d": {"electrons_per_atom": 3.6, "centre_eV": -1.14, "lower_mark_eV": -3.4, "upper_mark_eV": -0.2}, "Br 4p": {"electrons_per_atom": 5.4, "centre_eV": -2.73, "lower_mark_eV": -4.3, "upper_mark_eV": -1.6}}, "shares_within_0.3_eV_of_the_valence_band_top_percent": {"V 3d": 54, "Br 4p": 32, "Sn 5s": 11, "Sn 5p": 1, "the rest": 2}, "shares_within_0.3_eV_of_the_conduction_band_bottom_percent": {"Br 4p": 51, "Sn 5s": 25, "V 3d": 20, "the rest": 3}, "shares_of_the_highest_filled_state_percent": {"Br 4p": 63, "Sn 5s": 32, "V 3d": 2, "the rest": 3}, "shares_of_the_lowest_empty_state_percent": {"Br 4p": 51, "Sn 5s": 25, "V 3d": 21, "the rest": 3}}, "structure": {"cell": {"a": 6.992, "c": 8.064}, "sites": [["Cs", "1a", 0, 0, 0], ["Sn", "1d", "1/3", "2/3", 0.5], ["V", "1f", "2/3", "1/3", 0.5], ["Br", "6l", 0.3718, 0.0221, 0.6888]], "relaxed_in": "r²SCAN+U+rVV10 (U = 1 eV on V)", "starting_structure": "a calculated one from the Alexandria database"}, "ground_state": {"method": "r²SCAN+U+rVV10", "program": "our DFT code", "energy_above_hull_meV_per_atom": 90, "magnetic_order": "antiferromagnetic", "kind_of_order_is_decided_in_this_method": false}, "notes_on_the_results": {"notes": ["Part of Sn 5p lies far down, among the s bands, which pull its lower mark down to −15.0 eV, and can pull its centre too, which comes out at −5.67 eV, so neither is given as a value.", "The highest energy at which Cs 5p holds most of the states is −7.96 eV, and the next band begins 0.70 eV above that.", "The remaining notes are on the crystal's structure and ground state.", "The magnetic order is undecided, since the lowest states are too close to rank with confidence.", "The gap depends on the order: in r²SCAN+U+rVV10 and on the same k-points, another state, with a net moment of 2.0 μB per formula unit, has a gap that is 0.06 eV narrower."]}, "run_times": {"this_property": ["Our DFT code, r²SCAN+U+rVV10 single point with density of states (18 atoms, 75 k-points, 324-point k-mesh for the density of states, spin-polarised): 4.8 min on 16 vCPUs (Intel Xeon)."]}}